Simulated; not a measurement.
{"formula": "C22H22O4", "space_group": "P-1", "property": "refractive index and optical absorption", "method": {"name": "r²SCAN+rVV10 by independent particles, moved to HSE06's gap, without excitons, local fields, phonons or spin–orbit coupling", "program": "dft", "known_error": "In our tests on three crystals of molecules or rare-gas atoms the refractive index was 6 to 9% too high, partly because their relaxed cells are denser than the measured ones."}, "notes": ["Local fields, which are strong in a molecule or a molecular ion, would lower the index most along its bonds, and can halve the birefringence, though they hardly changed a carbonate's.", "The onsets rest on HSE06's gap, which is too narrow in such crystals, and leave out excitons, which lower a real edge and so take back much of that error, or reverse it. In our two tests, that gap lay 0.3 and 0.4 eV above the measured edge of absorption.", "Coordinates of k are in the reciprocal axes of the conventional cell.", "The remaining notes are on the crystal's structure and ground state.", "In a crystal of molecules, the gap in r²SCAN+rVV10 was typically 35 to 45% narrower than by G₀W₀ in our tests."], "caution": "Some of these results are doubtful; see the notes after them.", "structure": {"cell": {"a": 5.301, "b": 7.18, "c": 11.591, "alpha": 102.64, "beta": 93.18, "gamma": 101.87}, "sites": [["C", "2i", 0.0556, 0.3005, 0.0559], ["C", "2i", 0.0757, 0.4596, 0.2638], ["C", "2i", 0.0854, 0.1332, 0.7388], ["C", "2i", 0.1159, 0.02, 0.4709], ["C", "2i", 0.1306, 0.9714, 0.3527], ["C", "2i", 0.1874, 0.4354, 0.1575], ["C", "2i", 0.1714, 0.6478, 0.728], ["C", "2i", 0.181, 0.2818, 0.9426], ["C", "2i", 0.1896, 0.8091, 0.9365], ["C", "2i", 0.3016, 0.7828, 0.8301], ["C", "2i", 0.293, 0.6185, 0.6136], ["H", "2i", 0.1809, 0.568, 0.341], ["H", "2i", 0.2098, 0.4738, 0.5563], ["H", "2i", 0.2488, 0.4259, 0.9241], ["H", "2i", 0.2928, 0.0954, 0.5281], ["H", "2i", 0.3176, 1.0041, 0.3193], ["H", "2i", 0.2935, 0.9138, 0.015], ["H", "2i", 0.3486, 0.2154, 0.9466], ["H", "2i", 0.3762, 0.5266, 0.1546], ["H", "2i", 0.2623, 0.7275, 0.5643], ["H", "2i", 0.5018, 0.6336, 0.6298], ["H", "2i", 0.4951, 0.8669, 0.8265], ["O", "2i", 0.0042, 0.8361, 0.1539], ["O", "2i", 0.3116, 0.1891, 0.7243]], "relaxed_in": "r²SCAN+rVV10", "starting_structure": "a measured one from the Crystallography Open Database"}, "values": {"refractive_index_at_long_wavelengths": 1.8, "electronic_permittivity": 3.23, "refractive_index_at_589_nm": 1.87, "refractive_index_at_589_nm_by_polarisation": {"at 22° from b": 1.55, "at 36° from a": 1.85, "at 17° from c": 2.16}, "birefringence_at_long_wavelengths": 0.493, "birefringence_at_589_nm": 0.606, "abbe_number": 12, "onset_of_direct_absorption_at_1_per_μm_eV": 3.17, "onset_above_band_gap_eV": 0.2, "onset_of_direct_absorption_at_10_per_μm_eV": 3.24, "direct_absorption_at_589_nm_per_μm": 0, "efficiency_of_an_ideal_solar_cell_0.5_μm_thick_by_direct_absorption_percent": 2.6}, "ground_state": {"method": "r²SCAN+rVV10", "program": "dft", "energy_above_hull_meV_per_atom": 182, "magnetic_order": "none"}, "notes_on_the_results": {"notes": ["Every transition is moved up by 0.77 eV, which makes the least direct gap 3.17 eV, as in HSE06. The band gap in HSE06 is 2.97 eV, and without phonons nothing is absorbed between the two.", "The transition across r²SCAN+rVV10's least direct gap, at a point near k = (0.49, −0.24, 0.46), is weak: its Kane energy 2|p|²/m is 0.28 eV, as a mean over polarisations. The first transition at that point whose mean Kane energy is 1 eV or more lies 0.91 eV higher. But absorption is strong just above that gap, so the transition across the least direct gap doesn't describe the edge.", "Some polarisation reaches 1 per μm at 3.17 eV, but from 4.31 to 4.88 eV none does, and only at 5.07 eV do they all. The first polarisation lies at 4° from c and the last at 19° from b, 62° apart. In between, the strongest absorption falls back to 0.00 per μm, at 4.64 eV.", "Up to 10 eV, the mean ε₂, smoothed by 0.1 eV, has peaks of 1.3 at 3.3 eV, 3.9 at 4.1 eV, 4.6 at 5.9 eV and 1.3 at 8.2 eV.", "Sunlight (AM1.5G) offers 2.0 mA/cm² above the band gap of 2.97 eV, of which a film 500 nm thick on a mirror, with no reflection at its front, absorbs 1.1 by direct transitions. With only the radiative loss of a perfect absorber with that gap, a film's efficiency would be 2.6%.", "A weaker band lies below the main absorption, and the onset at 1 per μm may be either's.", "The remaining notes are on the crystal's structure and ground state.", "Its volume ends 9% smaller than in the measured structure from which it began. The calculation leaves out thermal and zero-point expansion."]}, "run_times": {"this_property": ["HSE06 single point with band energies (48 atoms, 30 k-points, bands at 7 k-points): 20 s on 32 vCPUs (AMD EPYC).", "r²SCAN+rVV10 single point with independent-particle optics (48 atoms, 40 k-points, 20-point k-mesh for the optics, 175 bands, k·p interpolation between the k-points): 25 s on 16 vCPUs (AMD EPYC).", "r²SCAN+rVV10 single point with independent-particle optics (48 atoms, 40 k-points, 1 k-point for the optics, 61 empty bands): 20 s on 16 vCPUs (AMD EPYC).", "Together these used 23 vCPU-minutes."]}}